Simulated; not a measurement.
{"formula": "Tl3PbIn3I8", "space_group": "R-3m", "property": "electric field gradients and quadrupole couplings", "method": {"name": "r²SCAN+rVV10", "program": "dft", "known_error": "In our tests on 74 crystals, 83 quadrupole couplings of various elements lay typically 10% from the measured ones, and within 25% four times in five, though small ones can be far off."}, "notes": ["The gradients are for atoms at rest. Vzz is the tensor's principal value of largest size. A coupling is the size of eQVzz/h, for the isotope's tabulated quadrupole moment Q (Stone, IAEA, INDC(NDS)-0833, 2021). A site's number counts its element's sites in the structure's order.", "Spin–orbit coupling is left out, which can move the gradients at and beside Tl, Pb, In and I. In our tests it moved some heavy elements' by next to nothing, and Bi's in Bi₂Se₃ by over half.", "We haven't compared a gradient at Tl and Pb with measurement, so the known error doesn't cover it.", "The remaining notes are on the crystal's structure and ground state.", "Without spin–orbit coupling, the gap in r²SCAN+rVV10 of a compound of Pb, Bi or Po can be far wider than the real one, as it is in PbTe and Bi₂Te₃.", "With spin–orbit coupling a gap in r²SCAN+rVV10 is usually too narrow, so it needn't be nearer the real one than the gap without."], "structure": {"cell": {"a": 9.724, "c": 23.97}, "sites": [["Tl", "9d", 0.5, 0, 0.5], ["Pb", "3a", 0, 0, 0], ["In", "9e", 0.5, 0, 0], ["I", "6c", 0, 0, 0.251], ["I", "18h", 0.1586, 0.8414, 0.0783]], "relaxed_in": "r²SCAN+rVV10", "starting_structure": "a calculated one from the Alexandria database"}, "values": {"sites": {"Tl": {"Vzz_1e21_V_per_m2": 2.7, "asymmetry": 0.62}, "Pb": {"Vzz_1e21_V_per_m2": 0.146, "asymmetry": 0.0}, "In": {"Vzz_1e21_V_per_m2": 1.01, "asymmetry": 0.54, "isotope": "115In", "quadrupole_coupling_size_MHz": 18.8, "highest_NQR_line_MHz": 3.06}, "I1": {"Vzz_1e21_V_per_m2": 0.26, "asymmetry": 0.0, "Vzz_axis": "along c", "isotope": "127I", "quadrupole_coupling_size_MHz": 4.35, "highest_NQR_line_MHz": 1.3}, "I2": {"Vzz_1e21_V_per_m2": 4.96, "asymmetry": 0.06, "Vzz_axis": "towards a neighbouring Pb", "isotope": "127I", "quadrupole_coupling_size_MHz": 82.5, "highest_NQR_line_MHz": 24.7}}}, "ground_state": {"method": "r²SCAN+rVV10", "program": "dft", "energy_above_hull_meV_per_atom": 51, "magnetic_order": "none"}, "notes_on_the_results": {"notes": ["By Löwdin's projections, I1's p orbital along the axis of Vzz holds 1.73 electrons, and the two across it 1.74 each on average; I2's p orbital along the axis of Vzz holds 1.75 electrons, and the two across it 1.74 each on average. These counts move charge from anions to cations, so they compare only between sites with like neighbours, and to about 0.03 electron. In our tests an imbalance of under 0.2 electron followed the gradient poorly."]}, "run_times": {"this_property": ["r²SCAN+rVV10 single point with electric field gradients (15 atoms, 4×4×4 k-mesh): 41 s on 4 vCPUs (Intel Xeon).", "r²SCAN+rVV10 single point (15 atoms, 4×4×4 k-mesh): 58 s on 4 vCPUs (Intel Xeon).", "Together these used 6.6 vCPU-minutes."]}}